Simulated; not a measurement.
{"formula": "Sr2Pt3O8", "space_group": "R-3m", "property": "surface energy and band edges", "of": {"face": "(2 0 -2 5)", "termination": "Sr, with 4 O at 0.48 Å beneath it as cut"}, "method": {"name": "r²SCAN on a slab, with HSE06 for the band edges that are marked so", "program": "dft", "known_error": "In our tests on ten faces, ionisation energies were on average 0.4 eV off in HSE06 and 0.8 in r²SCAN, and up to 1.1 and 1.7 too low (MgO), and seven faces' affinities 0.3 and 0.4 eV off on average, and up to 0.9 and 1.2; the surface energy is untested."}, "notes": ["The band edges are the crystal's own, and leave out the face's states in the gap.", "The cut breaks 6.7 Pt–O (2.03 to 2.05 Å) and 6.7 Sr–O (2.40 to 2.56 Å) bonds per nm², for the two new faces together.", "The slab is bare and stoichiometric. A learned potential (PET-OMat) chose its cut and starting positions, from which r²SCAN relaxed it, with its middle held. A reconstruction may have been missed.", "The values leave out spin–orbit coupling."], "caution": "The crystal's structure or ground state is in some doubt; see the notes after the results.", "structure": {"cell": {"a": 6.322, "c": 16.121}, "sites": [["Sr", "6c", 0, 0, 0.3559], ["Pt", "9d", 0.5, 0, 0.5], ["O", "6c", 0, 0, 0.1082], ["O", "18h", 0.1471, 0.8529, 0.2327]], "relaxed_in": "r²SCAN", "starting_structure": "a calculated one, made by putting other elements into a structure from the Materials Project or the Crystallography Open Database and relaxing it with the learned potential PET-OMat", "slab": {"atoms": 104, "thickness_A": 16.7, "surface_cell": {"a": 6.32, "b": 14.45, "gamma": 102.6}}}, "values": {"surface_energy_J_per_m2": 1.28, "ionisation_energy_eV": 4.37, "electron_affinity_eV": 3.38, "ionisation_energy_hse06_eV": 4.97, "electron_affinity_hse06_eV": 2.53, "empty_surface_states_below_conduction_bottom_eV": 1.01, "tensile_surface_stress_averaged_over_directions_N_per_m": 0.7, "outer_atoms_move_out_from_slab_middle_A": {"Sr": -0.24}}, "ground_state": {"method": "r²SCAN", "program": "dft", "energy_above_hull_meV_per_atom": 0, "magnetic_order": "none"}, "notes_on_the_results": {"notes": ["The remaining notes are on the crystal's structure and ground state.", "In our tests on compounds of Rh, Ir, Pd, Pt or Au with oxygen or a halogen, so narrow a gap in r²SCAN was typically 45 to 65% narrower than HSE06's, which may itself be too wide."]}, "run_times": {"this_property": ["The learned potential PET-OMat, first guess at the structure, which DFT may not use (13 atoms): 8 s on 4 vCPUs (AMD EPYC).", "The learned potential PET-OMat, screening and relaxations of candidate slabs, 4 runs (at most 128 atoms): from 66 s (1 face) to 8.2 min (13 faces) on 16 vCPUs (AMD EPYC), summing to 15 min.", "r²SCAN relaxation in a fixed cell, 5 runs (cell with vacuum): from 16 s (39 atoms, 16 k-points, 4 steps) to 3.5 min (104 atoms, 18 k-points, 6 steps) on 16 vCPUs (Intel Xeon), summing to 8.9 min.", "r²SCAN single point, 5 runs: from 25 s (26 atoms, 9 k-points, cell with vacuum) to 50 s (13 atoms, 220 k-points) on 4 vCPUs (Intel Xeon), summing to 2.9 min.", "r²SCAN single point, 11 runs: from 18 s (39 atoms, 25 k-points, cell with vacuum) to 8.5 min (104 atoms, 36 k-points, cell with vacuum) on 16 vCPUs, summing to 30 min.", "r²SCAN single point with band energies, 2 runs (cell with vacuum): 38 s (39 atoms, 25 k-points, bands at 7 k-points) and 8.2 min (104 atoms, 36 k-points, bands at 15 k-points) on 16 vCPUs (Intel Xeon).", "r²SCAN single point with band energies, 2 runs (13 atoms, bands at 1 k-point): 13 s (108 k-points) and 13 s (100 k-points) on 4 vCPUs (Intel Xeon).", "HSE06 single point with band energies (13 atoms, 108 k-points, bands at 3 k-points): 49 s on 16 vCPUs (Intel Xeon).", "HSE06 single point, 2 runs (cell with vacuum): 49 s (26 atoms, 9 k-points) and 22 min (65 atoms, 8 k-points) on 16 vCPUs (Intel Xeon).", "Together these used 23 vCPU-hours.", "These runs were for 4 cuts of its faces together."]}}